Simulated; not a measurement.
{"formula": "Zr3TaMn8", "space_group": "Cm", "property": "magnetic moments under pressure", "method": {"name": "r²SCAN, from cells of slightly less and more volume with the shape and atoms relaxed, at 0 K", "program": "dft", "known_error": "In our tests of r²SCAN on three strongly magnetic metals, the net moment's fall with pressure was within 12% of the measured one in two of them, but three times too small in YFe₂, and in 29 crystals whose d ln m/d ln V was 1 or more, another meta-GGA found no magnetic order in half, and typically differed by a factor of two in the rest."}, "notes": ["r²SCAN can give V, Cr or Mn moments that are too large, or that the real metal lacks, and may then make it far too soft. In one test, on ten metals in which a third or more of the atoms were of those elements and had at least 1 μB, three bulk moduli were 24 to 43% below the measured ones, and the rest within 18%.", "The values leave out spin–orbit coupling.", "The remaining notes are on the crystal's structure and ground state.", "A non-collinear magnetic order, of which none was calculated, may be lower.", "r²SCAN can give a metal moments that are too large, or that the real one lacks, and can choose the wrong order.", "r²SCAN's large moments on Mn made several metals' volumes over 5% too large in our tests."], "caution": "The crystal's structure or ground state is in some doubt; see the notes after the results.", "values": {"log_moment_slope_with_log_volume": 1.51, "hydrostatic_bulk_modulus_GPa": 82.9}, "structure": {"cell": {"a": 8.745, "b": 5.214, "c": 8.872, "beta": 108.78}, "sites": [["Zr", "2a", 0, 0, 0], ["Zr", "2a", 0.1466, 0, 0.3745], ["Zr", "2a", 0.5232, 0, 0.508], ["Ta", "2a", 0.6233, 0, 0.8751], ["Mn", "2a", 0.0747, 0, 0.6942], ["Mn", "2a", 0.3141, 0, 0.9408], ["Mn", "2a", 0.5736, 0, 0.1844], ["Mn", "2a", 0.8324, 0, 0.4366], ["Mn", "4b", 0.3212, 0.2515, 0.1837], ["Mn", "4b", 0.3252, 0.2501, 0.6926]], "relaxed_in": "r²SCAN", "starting_structure": "a calculated one, made by putting other elements into a structure from the Materials Project or the Crystallography Open Database and relaxing it with the learned potential PET-OMat"}, "ground_state": {"method": "r²SCAN", "program": "dft", "energy_above_hull_meV_per_atom": 47, "magnetic_order": "ferrimagnetic", "kind_of_order_is_decided_in_this_method": false}, "notes_on_the_results": {"notes": ["With 2% less and more volume (steps of 0.02 in ln V), and the shape and atoms relaxed, in the same magnetic order, the pressure changes by +1.70 and −1.62 GPa, which is a bulk modulus of 82.9 GPa. Each 1% of volume changes a by 0.32%, b by 0.35% and c by 0.34%, and the angles too.", "The integral of the spin density's size, which is 2.43 μB per atom, changes by −3.12% when squeezed and by +2.90% when stretched, so d ln m/d ln V is 1.51. The net moment changes by −0.134 and +0.094 μB per formula unit.", "The remaining notes are on the crystal's structure and ground state.", "The crystal's relaxation began in space group R3m with 12 atoms in the primitive cell, and didn't keep that symmetry.", "The magnetic order is undecided, since the lowest states are too close to rank with confidence.", "Against the structure on which the magnetic orders were first compared, the lowest one's relaxation strains the crystal by up to 3.2% and shifts atoms by up to 0.12 Å."]}, "run_times": {"this_property": ["r²SCAN relaxation in a fixed cell, 7 runs (12 atoms, 500 k-points, spin-polarised): from 88 s (3 steps) to 4.0 min (4 steps) on 16 vCPUs, summing to 19 min."]}}